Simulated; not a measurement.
{"formula": "Tl3Mn2HfTe6", "space_group": "C2/m", "property": "electric field gradients and quadrupole couplings", "method": {"name": "r²SCAN+rVV10", "program": "dft", "known_error": "In our tests on 74 crystals, none a known magnet or with a U, 83 quadrupole couplings lay typically 10% from the measured ones, but small ones can be far off, and in four salts with nearly degenerate d orbitals Fe's Mössbauer splittings were mostly 1.6 to 3 times too large."}, "notes": ["The gradients are for atoms at rest. Vzz is the tensor's principal value of largest size. A coupling is the size of eQVzz/h, for the isotope's tabulated quadrupole moment Q (Stone, IAEA, INDC(NDS)-0833, 2021). A site's number counts its element's sites in the structure's order.", "Spin–orbit coupling is left out, which can move the gradients at and beside Tl, Hf and Te. In our tests it moved some heavy elements' by next to nothing, and Bi's in Bi₂Se₃ by over half.", "We haven't compared a gradient at Tl1 and Tl2 with measurement, so the known error doesn't cover it.", "The gradients are those of the magnetic state, whose order, uneven filling of the orbitals or slight distortion can give a site a gradient or an asymmetry that the structure's symmetry forbids. Where it makes a site's atoms differ, the largest is given. An NQR line leaves out the hyperfine field of that order, which would split it.", "The remaining notes are on the crystal's structure and ground state.", "r²SCAN+rVV10 can give a metal moments that are too large, or that the real one lacks, and can choose the wrong order."], "caution": "Some of these results are doubtful; see the notes after them.", "structure": {"cell": {"a": 7.264, "b": 12.576, "c": 8.179, "beta": 107.18}, "sites": [["Tl", "2a", 0, 0, 0], ["Tl", "4g", 0, 0.3373, 0], ["Mn", "4h", 0, 0.1677, 0.5], ["Hf", "2d", 0, 0.5, 0.5], ["Te", "4i", 0.2331, 0, 0.7018], ["Te", "8j", 0.2344, 0.3332, 0.7031]], "relaxed_in": "r²SCAN+rVV10", "starting_structure": "a calculated one from the Alexandria database"}, "values": {"sites": {"Tl1": {"Vzz_1e21_V_per_m2": 6.38, "asymmetry": 0.8}, "Tl2": {"Vzz_1e21_V_per_m2": -5.37, "asymmetry": 0.55}, "Mn": {"Vzz_1e21_V_per_m2": -0.22, "asymmetry": 0.31, "Vzz_axis": "at 57° to its shortest bond (to Te)", "isotope": "55Mn", "quadrupole_coupling_size_MHz": 1.77, "highest_NQR_line_MHz": 0.522}, "Hf": {"Vzz_1e21_V_per_m2": 1.08, "asymmetry": 0.1, "isotope": "177Hf", "quadrupole_coupling_size_MHz": 88.1, "highest_NQR_line_MHz": 18.9}, "Te1": {"Vzz_1e21_V_per_m2": -8.93, "asymmetry": 0.35}, "Te2": {"Vzz_1e21_V_per_m2": -8.8, "asymmetry": 0.79}}}, "ground_state": {"method": "r²SCAN+rVV10", "program": "dft", "energy_above_hull_meV_per_atom": 14, "magnetic_order": "ferromagnetic"}, "notes_on_the_results": {"notes": ["By Löwdin's projections, Mn's d orbitals hold 5.39 electrons, and dxy + dx²−y² − (dxz + dyz)/2 − dz² is +0.01, with z along the axis of Vzz. These counts move charge from anions to cations, so they compare only between sites with like neighbours, and to about 0.03 electron. A positive imbalance makes Vzz more positive, but uneven p orbitals, which aren't counted, often outweigh it.", "At Tl1, Tl2, Hf, Te1 and Te2, a coarser mesh of k-points may change the gradient by up to a quarter, or by 0.04 × 10²¹ V/m² where it is small.", "Where the asymmetry is near 1, Vzz's sign and axis say little."]}, "run_times": {"this_property": ["r²SCAN+rVV10 single point with electric field gradients, 2 runs (12 atoms, spin-polarised): 1.7 min (240 k-points) and 2.8 min (567 k-points) on 16 vCPUs (Intel Xeon).", "r²SCAN+rVV10 single point (12 atoms, 240 k-points, spin-polarised): 99 s on 16 vCPUs (Intel Xeon).", "Together these used 98 vCPU-minutes."]}}